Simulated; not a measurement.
{"formula": "Zn2SeS", "space_group": "P-4m2", "property": "point defect", "of": {"defect": "F on S's site"}, "method": {"name": "r²SCAN supercell at one k-point, searched from several starting structures in PBEsol, corrected for its size, and set against HSE06's band edges", "program": "VASP 6.6.1, with our DFT code for the band edges and the permittivity, and pydefect 0.10.1 for the correction", "known_error": "Twenty donors' levels were 0.15 eV from measured ones on average, but the seven deeper than 0.1 eV were 0.4 off and the worst 1.4; formation energies were 0.5 eV off for Schottky and Frenkel pairs, nearly all in halides, and a like calculation of neutral oxygen vacancies was 0.8 eV off."}, "notes": ["Charges from +1 to −1 were calculated, in a supercell of 48 atoms whose images lie 10.3 Å apart. There, at one mean-value k-point, away from Γ, VASP relaxed eleven defect structures with PBEsol, and then, with r²SCAN, the best at each charge that the defect held. A relaxation stops, often at its first step in the second functional, once it is predicted to gain under 4 meV more in the first or 8 meV in the second, and that gain is counted. One that runs out of steps may have up to 50 meV left. The size correction (after Kumagai and Oba) uses a static permittivity of 9.0.", "The remaining notes are on the crystal's structure and ground state.", "The gap in r²SCAN is typically 20 to 30% too narrow, by our tests."], "caution": "Some of these results are doubtful; see the notes after them.", "values": {"host_band_gap_eV": 2.76, "stable_charges": [1, -1], "transition_levels": [{"charges": "+1/-1", "above_valence_band_eV": 2.09, "below_conduction_band_eV": 0.67}], "formation_energy_with_fermi_level_at_valence_band_top_eV": {"+1": -0.35, "0": 2.15, "-1": 3.83}, "formation_energy_with_fermi_level_in_mid_gap_eV": 1.03, "growth_for_these_energies": {"favours_the_defect": "most", "chemical_potentials_from_elements_at_0_K_eV": {"F": -3.89, "S": -1.96}, "in_equilibrium_with": ["the phases into which the crystal would decompose, in its place", "elemental Zn", "solid ZnS from the Materials Project", "solid ZnF₂ from the Materials Project"]}, "capture_of_a_carrier": {"charge_before": -1, "captures": "hole", "zero_phonon_line_eV": 1.69, "relaxation_energy_eV": 0.71, "mean_phonon_energy_meV": 23, "huang_rhys_factor": null, "classical_barrier_to_nonradiative_capture_eV": 0.34, "emission_peak_if_radiative_eV": 0.98, "emission_width_at_300_K_eV": 0.46}}, "structure": {"cell": {"a": 3.909, "c": 5.527}, "sites": [["Zn", "2g", 0, 0.5, 0.2629], ["Se", "1a", 0, 0, 0], ["S", "1c", 0.5, 0.5, 0.5]], "relaxed_in": "r²SCAN", "starting_structure": "a calculated one from the Materials Project"}, "ground_state": {"method": "r²SCAN", "program": "our DFT code", "energy_above_hull_meV_per_atom": 10, "magnetic_order": "none"}, "notes_on_the_results": {"notes": ["Aligned by the mean electrostatic potential, HSE06's valence-band top lies 0.38 eV below r²SCAN's, and its conduction-band bottom 0.21 eV above r²SCAN's, whose gap is 2.17 eV with the supercell's settings. Unless it is said below, a deep level stays put while those edges move, so its depth changes by that edge's shift.", "The level (+1/−1) takes more than one electron at once (negative U), and there the charge 0 lies 0.41 eV higher.", "At a charge of +1, it has 3 Zn at 2.13 to 2.35 Å, where S had 4 Zn at 2.35 Å (of which 1 Zn is now 3.50 Å away), and lies 0.5 Å off the site. At a charge of −1, it has 2 Zn at 1.99 Å, where S had 4 Zn at 2.35 Å (of which 2 Zn are now 2.73 to 3.00 Å away), and lies 1.1 Å off the site, and one Zn atom has moved 0.9 Å towards the defect's site.", "These energies put the crystal 10 meV per atom above its competing phases of other formulas, which is within the functional's error, so it is taken as level with them, which narrows the chemical potentials' range or fixes them.", "At a charge of −1 the defect can capture a hole from the valence-band top, which frees 1.69 eV. The atoms then move, by 10.8 amu^½ Å in mass-weighted distance, and give 0.71 eV to phonons, so the emission peaks at 0.98 eV. Of that relaxation, 0.10 eV is the correction for the cell's size, mostly for the ions' polarisation beyond it. The motion and its forces are only those within the cell. By the forces that set off that motion, the phonons' mean energy is 23 meV, and so the Huang–Rhys factor is 31. That makes the band 0.30 eV wide at half its height in the cold, and 0.46 eV at 300 K. The two states' parabolas cross 0.34 eV up, which is the classical barrier to capture without light. Any error in HSE06's gap passes into these energies. This capture is at the level (0/−1), 1.69 eV above the valence-band top and 1.07 eV below the conduction-band bottom. That isn't among the levels above, since the state at a charge of 0 misses being stable by 0.41 eV where it comes nearest. In that state, with one unpaired electron and 34% of the atoms' spin on one Zn, it has 3 Zn at 2.08 to 2.23 Å, where S had 4 Zn at 2.35 Å (of which 1 Zn is now 2.93 Å away), and lies 0.7 Å off the site. Stiff modes rule the phonons' mean energy, and far softer ones the atoms' motion, so that Huang–Rhys factor can't be trusted. In our tests in GaN, this method's emission peaks were 0.15 to 0.9 eV too low.", "Not every starting structure settled in the search for a distortion that traps an electron at a charge of +1, so a lower state at a charge of 0 may have been missed.", "These further numbers aren't settled. At a charge of 0 the search for a trapped electron found one that is bound by 0.41 eV, but without the electron that structure relaxes in PBEsol to 0.10 eV below the counted one at +1. The distortion that traps the electron costs 1.16 eV, so that its light would peak at 1.18 eV.", "F₂ is taken as no richer than at 1000 K and 1 bar, and all else is at 0 K. With the Fermi level less than 0.35 eV above the valence-band top its energy is below zero, so it would form until it had pushed the Fermi level back.", "Only the nearest neighbours are listed, so longer bonds may be left out. HSE06 often makes so wide a gap too narrow, by a few tenths of an eV or, in the widest, by over 2 eV, so levels may lie further from one edge or both than is given, and one just inside the true gap may be missed. The edges' error also passes into the formation energies of charged states, and of those with a shallow or localised carrier."]}, "run_times": {"this_property": ["Our DFT code, r²SCAN single point (4 atoms, 96 k-points): 10 s on 4 vCPUs (AMD EPYC 7R43).", "Our DFT code, HSE06 single point (4 atoms, 108 k-points): 9 s on 16 vCPUs (Intel Xeon).", "Our DFT code, r²SCAN single point with band energies (4 atoms, 216 k-points, bands at 4 k-points): 4 s on 4 vCPUs (AMD EPYC 9R45).", "Our DFT code, r²SCAN DFPT Γ-point phonons, permittivity and Born charges with their ground state (4 atoms, 245 k-points, further k-points of its own for the field's response): 20 s on 4 vCPUs (AMD EPYC 9R45).", "pydefect, finite-size charge corrections, 17 runs: 2 to 5 s each on 4 vCPUs, summing to 44 s.", "Its runs, timed or not, include those on the perfect crystal, and any on an element, but not those behind its hull of competing phases."]}}